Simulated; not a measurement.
{"formula": "Zr4CNS2", "space_group": "P-3m1", "property": "orbital make-up of the electronic states", "method": {"name": "r²SCAN, with Löwdin's projections of the states", "program": "our DFT code", "known_error": "In our tests on 61 crystals, our DFT code and VASP agreed within 0.05 eV on a centre and 1 point on a share nine times in ten, but another choice of orbitals often changes a share by 10 to 60% of itself, and typically moves a centre by 0.1 eV, or by 0.3 for an early metal's d and 0.7 for a metal's p."}, "notes": ["Our DFT code projects the states on free atoms' orbitals, made orthogonal by Löwdin's method, and our own script averages over energy, so counts and shares are approximate.", "A shell's centre is the mean energy of the middle 80% of its filled states, over all its element's atoms, and its marks are the means around their 10% and 90% points. Its count includes its share of the bonds, so a formally empty shell has one too.", "What a shell has below the lowest energy that is counted, as in the 2s bands of N, O and F, is left out, so its count can be short.", "Energies are from the Fermi level, and states are counted down to −12 eV. A shell may have gaps between its marks, so its centre is a mean and needn't be a level. Weight in a distant band can pull a mark far out, and the centre too.", "Densities of states are of both spins, and are converged to about 5%, except beside narrow peaks and in dips. Those at the Fermi level are averaged over about 0.1 eV, so beside a steep edge they take in its tail.", "The rest of the states lies in shells that aren't named, such as most elements' outer s, or in no orbital, as between the atoms. Most metals' empty p shells aren't projected on, so their neighbours' counts and shares take in part of that weight."], "values": {"filled_shells": {"Zr 4d": {"electrons_per_atom": 2.8, "centre_eV": -3.62, "lower_mark_eV": -7.2, "upper_mark_eV": -0.7}, "C 2p": {"electrons_per_atom": 3.3, "centre_eV": -3.7, "lower_mark_eV": -4.9, "upper_mark_eV": -3.0}, "N 2p": {"electrons_per_atom": 4.1, "centre_eV": -5.62, "lower_mark_eV": -6.9, "upper_mark_eV": -4.7}, "S 3p": {"electrons_per_atom": 4.6, "centre_eV": -5.45, "lower_mark_eV": -7.0, "upper_mark_eV": -3.6}}, "states_at_the_fermi_level_per_eV_per_atom": 0.37, "mean_states_per_eV_per_atom_in_ranges_from_the_fermi_level": {"−1.5 to 0 eV": 0.25, "−0.3 to 0 eV": 0.3, "0 to 0.3 eV": 0.42, "0 to 1.5 eV": 0.49}, "shares_at_the_fermi_level_percent": {"Zr 4d": 86, "S 3p": 5, "N 2p": 2, "C 2p": 2, "the rest": 5}, "states_at_the_fermi_level_per_eV_per_atom_of_its_element": {"Zr 4d": 0.63, "C 2p": 0.058, "N 2p": 0.067, "S 3p": 0.073}}, "structure": {"cell": {"a": 3.42, "c": 12.049}, "sites": [["Zr", "2d", "1/3", "2/3", 0.1013], ["Zr", "2d", "1/3", "2/3", 0.4037], ["C", "1a", 0, 0, 0], ["N", "1b", 0, 0, 0.5], ["S", "2d", "1/3", "2/3", 0.7456]], "relaxed_in": "r²SCAN", "starting_structure": "a calculated one from the Open Quantum Materials Database"}, "ground_state": {"method": "r²SCAN", "program": "our DFT code", "energy_above_hull_meV_per_atom": 42, "magnetic_order": "none"}, "notes_on_the_results": {"notes": ["Within 1.5 eV of the Fermi level the density of states, per eV and atom and averaged over about 0.1 eV, is highest (0.76) at +1.35 eV. Within 1.5 eV of the Fermi level it is lowest (0.16) at −0.65 eV."]}, "run_times": {"this_property": ["Our DFT code, r²SCAN single point with density of states (8 atoms, 432 k-points, 2,904-point k-mesh for the density of states): 11 s on 16 vCPUs (AMD EPYC)."]}}